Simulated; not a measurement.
{"formula": "Mn5Pd10In4Sb", "space_group": "R-3m", "property": "magnetocrystalline anisotropy and orbital moments", "method": {"name": "r²SCAN with spin–orbit coupling, in the projected form, by second variation, summed by tetrahedra", "program": "dft", "known_error": "On 20 ferromagnetic metals in our tests, given their measured structures and orders, it had the measured easy direction for 16 and the anisotropy constant within a factor of two for 10, but another order can reverse its sign. r²SCAN has no unique form for spins that can tilt. On 60 random magnets with small cells, in the DFT code but with smearing, older PAW data and coarser k-meshes, the spin–orbit part in its multicollinear form, which we trust less, differed from the projected form's by a median of 21%, and had the other sign for 6. In the projected form, second variation came within 10% of self-consistent runs for 56 of the 58 of those that had both."}, "notes": ["The anisotropy is for 0 K, and includes the dipolar energy. We haven't tested the orbital moments against measurements.", "An element's sites are numbered as they come in the structure.", "The remaining notes are on the crystal's structure and ground state.", "r²SCAN can give a metal moments that are too large, or that the real one lacks, and can choose the wrong order."], "values": {"anisotropy_constant_MJ_per_m3": -0.026, "anisotropy_energy_meV_per_magnetic_atom": -0.01, "easy_plane_at_right_angles_to": "c", "direction_is_clear_of_the_k_point_error": true, "field_that_turns_it_out_of_the_plane_T": 0.082, "spin_magnetisation_T": 0.8, "orbital_moments_μB": {"spins along c": {"Mn1": 0.013, "Mn2": 0.013, "Mn3": 0.013, "Pd1": 0.009, "Pd2": 0.004, "Pd3": 0.009, "Pd4": 0.009, "Pd5": 0.01}, "spins along a": {"Mn1": 0.013, "Mn2": 0.014, "Mn3": 0.013, "Pd1": 0.01, "Pd2": 0.006, "Pd3": 0.01, "Pd4": 0.009, "Pd5": 0.008}}}, "structure": {"cell": {"a": 4.515, "c": 55.329}, "sites": [["Mn", "3a", 0, 0, 0], ["Mn", "6c", 0, 0, 0.201], ["Mn", "6c", 0, 0, 0.3998], ["Pd", "6c", 0, 0, 0.0498], ["Pd", "6c", 0, 0, 0.1501], ["Pd", "6c", 0, 0, 0.2503], ["Pd", "6c", 0, 0, 0.35], ["Pd", "6c", 0, 0, 0.45], ["In", "6c", 0, 0, 0.0996], ["In", "6c", 0, 0, 0.3002], ["Sb", "3b", 0, 0, 0.5]], "relaxed_in": "r²SCAN", "starting_structure": "a calculated one from the Materials Project"}, "ground_state": {"method": "r²SCAN", "program": "dft", "energy_above_hull_meV_per_atom": 12, "magnetic_order": "ferromagnetic"}, "notes_on_the_results": {"notes": ["Spin–orbit coupling is added to the collinear state by second variation. In r²SCAN the spin moments within atomic spheres are Mn1 4.23, Mn2 4.21, Mn3 4.22, Pd1 0.12, Pd2 0.06, Pd3 0.12, Pd4 0.11, Pd5 0.10, Sb −0.04 μB.", "The spins lie in the plane at right angles to c. Along c they cost 0.0105 meV per magnetic atom more, so K = −0.0258 MJ/m³, to within about 0.0127 from the k-points and how they are summed.", "In meV per magnetic atom, the energy along a less that along c is made of −0.0098 from spin–orbit coupling in second variation with smearing, −0.0007 from removing the smearing and +0.0000 from the dipolar fields between the atoms (without a sample's shape). Half the change in each element's spin–orbit energy is Mn +0.0028, Pd −0.0031, In −0.0053, Sb −0.0030. That splits what two elements cause together equally between them, and would add up to the first part if second order were exact.", "Orbital moments are means over a site's atoms, projected on orthogonalised (Löwdin) atomic orbitals, in second variation, and positive where parallel to the atom's spin.", "As a magnet it has no easy axis, and so no magnetic hardness.", "The dipolar part is summed over the spin density of the run without spin–orbit coupling. It leaves out each atom's field on itself, taking an atom to be all the points that lie nearest to it. With touching spheres as the atoms, it would be +0.0001 meV per magnetic atom, in place of +0.0000.", "In its projected form, r²SCAN sees the spin density only along the direction that is being tested, so a tilt of the spins away from that direction has no exchange field.", "The finest k-mesh has 1,024 points. The directions' energies are summed on it by tetrahedra, which have no smearing but converge more slowly with the k-mesh. The density, the spin and orbital moments and the elements' shares have a Gaussian smearing of 0.1 eV. The PAW data and the cutoff, of 528 eV, are the defaults of the DFT code."]}, "run_times": {"this_property": ["r²SCAN single point (20 atoms, 128 k-points, spin-polarised): 30 s on 8 vCPUs (Intel Xeon).", "NumPy and SciPy, dipolar sum over the spin density: 12 s on 8 vCPUs (Intel Xeon).", "r²SCAN single point with force-theorem magnetic anisotropy, continued from the converged state, 2 runs (20 atoms, 128 k-points, spin-polarised): 86 s and 4.6 min (1,024-point k-mesh for the non-self-consistent bands) on 8 vCPUs (Intel Xeon).", "Together these used 54 vCPU-minutes."]}}